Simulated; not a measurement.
{"series": "ZrO2 with n La on cation sites, n Ga on cation sites and n anion vacancies, in a cell of 32 formula units, stress-free", "what_changes": "the number n", "about": "These values are gathered from the members' own records, and the series may have further members that aren't given here. A pair of members is compared in the methods that have both. The methods disagree on it if two put it in opposite orders, each by more than any stated margin, and it's otherwise too close to tell if one is within that margin. Signs are counted likewise. A percentage is null where the mean size is within the margin. Agreement between methods doesn't show that they're right.", "quantities": [{"quantity": "the monoclinic (P2₁/c) phase's energy over the polar phase's, in meV per formula unit", "methods_and_checks": ["DFT, from structures that the learned potential PET-MAD proposed. Each semilocal functional has its own relaxations, and any other method is a single point on those of r²SCAN+rVV10. The nearest checks against measurements follow, for r²SCAN+rVV10. The tetragonal phase's energy over the monoclinic's at 0 K, against the heats of that change in hot HfO2 and ZrO2: 28% too high on 2 values (mark 30%); the change is 98% off. This missed our marks. Whether the dopants with which one lab found a high remanent polarisation (Y, La, Sr, Ba, Nd, Sm and Er) favour polar over monoclinic HfO2, at 6.25%, more than those with a low one (Al, Ga, In, Mg, Co and Ni): 42 of 42 pairs go the right way. This met our marks. The order within either group wasn't tested. Which way HfO2's phases move with more Y, Sr, Ba, Mg or Ce, against experiment: 5 of 6 go the right way. This met our marks. The wrong one is Mg's."], "members": [{"member": "n = 0 (Zr32O64)", "r²SCAN+rVV10": -34.2, "r²SCAN": -50.4, "PBEsol": -52.7, "LDA": -39.5, "HSE06": -62.7, "RPA@r²SCAN": -39.3}, {"member": "n = 1 (Zr30LaGaO63)", "r²SCAN+rVV10": -16.3, "r²SCAN": -33.3, "PBEsol": -34.2, "LDA": -19.9, "HSE06": -47.2}, {"member": "n = 2 (Zr28La2Ga2O62)", "note": "The polar phase isn't kept in LDA. Its own record lists a doubt. The cell that is listed as the polar phase is strongly distorted, and lies 38% of the way to the tetragonal phase.", "r²SCAN": -22.6, "PBEsol": -24.5, "HSE06": -34.2}]}, {"quantity": "the tetragonal (P4₂/nmc) phase's energy over the polar phase's, in meV per formula unit", "methods_and_checks": ["DFT, from structures that the learned potential PET-MAD proposed. Each semilocal functional has its own relaxations, and any other method is a single point on those of r²SCAN+rVV10. The nearest checks against measurements follow, for r²SCAN+rVV10. The tetragonal phase's energy over the monoclinic's at 0 K, against the heats of that change in hot HfO2 and ZrO2: 28% too high on 2 values (mark 30%); the change is 98% off. This missed our marks. Whether the dopants with which one lab found a high remanent polarisation (Y, La, Sr, Ba, Nd, Sm and Er) favour polar over monoclinic HfO2, at 6.25%, more than those with a low one (Al, Ga, In, Mg, Co and Ni): 42 of 42 pairs go the right way. This met our marks. The order within either group wasn't tested. Which way HfO2's phases move with more Y, Sr, Ba, Mg or Ce, against experiment: 5 of 6 go the right way. This met our marks. The wrong one is Mg's."], "members": [{"member": "n = 0 (Zr32O64)", "r²SCAN+rVV10": 26.8, "r²SCAN": 30.4, "PBEsol": 26.0, "LDA": 10.1, "HSE06": 31.7, "RPA@r²SCAN": 24.3}, {"member": "n = 1 (Zr30LaGaO63)", "r²SCAN+rVV10": -10.9, "r²SCAN": -9.1, "PBEsol": -12.1, "LDA": -27.5, "HSE06": -11.1}, {"member": "n = 2 (Zr28La2Ga2O62)", "note": "The polar phase isn't kept in LDA. Its own record lists a doubt. The cell that is listed as the polar phase is strongly distorted, and lies 38% of the way to the tetragonal phase.", "r²SCAN": -30.0, "PBEsol": -34.3, "HSE06": -30.9}]}, {"quantity": "the polar phase's gap, in eV", "methods_and_checks": ["DFT, from structures that the learned potential PET-MAD proposed. Each semilocal functional has its own relaxations, and any other method is a single point on those of r²SCAN+rVV10. The gap counts a defect's level. The nearest checks against measurements follow. The HSE06 gap, against a film of Hf0.5Zr0.5O2: 6% too high on 1 value (mark 10%). This met our marks."], "members": [{"member": "n = 0 (Zr32O64)", "r²SCAN+rVV10": 4.4, "r²SCAN": 4.4, "PBEsol": 3.87, "LDA": 3.9, "HSE06": 5.52, "G₀W₀@r²SCAN": 5.76}, {"member": "n = 1 (Zr30LaGaO63)", "r²SCAN+rVV10": 3.93, "r²SCAN": 3.94, "PBEsol": 3.45, "LDA": 3.45, "HSE06": 5.01}, {"member": "n = 2 (Zr28La2Ga2O62)", "note": "The polar phase isn't kept in LDA. Its own record lists a doubt. The cell that is listed as the polar phase is strongly distorted, and lies 38% of the way to the tetragonal phase.", "r²SCAN+rVV10": 3.98, "r²SCAN": 4.03, "PBEsol": 3.54, "HSE06": 5.1}], "agreement": {"margin": 0.03, "all methods": {"on_each_member's_sign": {"agree": 3, "disagree": 0}, "on_each_pair's_order": {"agree": 3, "disagree": 0}}, "r²SCAN against r²SCAN+rVV10": {"on_each_member's_sign": {"agree": 3, "disagree": 0}, "on_each_pair's_order": {"agree": 3, "disagree": 0}, "mean_difference": 0.02, "mean_absolute_difference_as_percent_of_the_mean_size": 0.5, "mean_absolute_difference_in_changes_between_members_as_percent_of_their_mean_size": 10.6}, "PBEsol against r²SCAN+rVV10": {"on_each_member's_sign": {"agree": 3, "disagree": 0}, "on_each_pair's_order": {"agree": 3, "disagree": 0}, "mean_difference": -0.483, "mean_absolute_difference_as_percent_of_the_mean_size": 11.8, "mean_absolute_difference_in_changes_between_members_as_percent_of_their_mean_size": 19.1}, "HSE06 against r²SCAN+rVV10": {"on_each_member's_sign": {"agree": 3, "disagree": 0}, "on_each_pair's_order": {"agree": 3, "disagree": 0}, "mean_difference": 1.11, "mean_absolute_difference_as_percent_of_the_mean_size": 27.0, "mean_absolute_difference_in_changes_between_members_as_percent_of_their_mean_size": 8.5}, "LDA against r²SCAN+rVV10": {"on_each_member's_sign": {"agree": 2, "disagree": 0}, "on_each_pair's_order": {"agree": 1, "disagree": 0}, "mean_difference": -0.49, "mean_absolute_difference_as_percent_of_the_mean_size": 11.8, "mean_absolute_difference_in_changes_between_members_as_percent_of_their_mean_size": 4.3}}}, {"quantity": "the barrier to uniform reversal by the tetragonal structure, in meV per formula unit", "methods_and_checks": ["DFT, from structures that the learned potential PET-MAD proposed. Each semilocal functional has its own relaxations, and any other method is a single point on those of r²SCAN+rVV10. A barrier is its top over the starting state, so it leaves out the larger climb from any lower structure on the way. Barriers have no measured values. The nearest checks against measurements follow, for r²SCAN+rVV10. The steepest slope of a uniform reversal's energy against its polarisation, on the route where it's least, against the coercive fields along c of (111) HfO2 films with Ce, Y or Zr: 7.7 times as large on 5 values (mark 50%). This missed our marks. Films switch by nuclei and moving walls."], "members": [{"member": "n = 0 (Zr32O64)", "r²SCAN+rVV10": 42.2, "r²SCAN": 40.8, "PBEsol": 41.5, "LDA": 39.0, "HSE06": 41.1, "RPA@r²SCAN": 45.6}, {"member": "n = 1 (Zr30LaGaO63)", "r²SCAN+rVV10": 26.9, "r²SCAN": 22.5, "PBEsol": 23.7, "LDA": 24.9, "HSE06": 19.1}, {"member": "n = 2 (Zr28La2Ga2O62)", "note": "No value, as the reversed state relaxed to a structure nearer to the tetragonal phase."}], "agreement": {"margin": 2.0, "all methods": {"on_each_member's_sign": {"agree": 2, "disagree": 0}, "on_each_pair's_order": {"agree": 1, "disagree": 0}}, "r²SCAN against r²SCAN+rVV10": {"on_each_member's_sign": {"agree": 2, "disagree": 0}, "on_each_pair's_order": {"agree": 1, "disagree": 0}, "mean_difference": -2.9, "mean_absolute_difference_as_percent_of_the_mean_size": 8.4, "mean_absolute_difference_in_changes_between_members_as_percent_of_their_mean_size": 19.6}, "PBEsol against r²SCAN+rVV10": {"on_each_member's_sign": {"agree": 2, "disagree": 0}, "on_each_pair's_order": {"agree": 1, "disagree": 0}, "mean_difference": -1.95, "mean_absolute_difference_as_percent_of_the_mean_size": 5.6, "mean_absolute_difference_in_changes_between_members_as_percent_of_their_mean_size": 16.3}, "LDA against r²SCAN+rVV10": {"on_each_member's_sign": {"agree": 2, "disagree": 0}, "on_each_pair's_order": {"agree": 1, "disagree": 0}, "mean_difference": -2.6, "mean_absolute_difference_as_percent_of_the_mean_size": 7.5, "mean_absolute_difference_in_changes_between_members_as_percent_of_their_mean_size": 7.8}, "HSE06 against r²SCAN+rVV10": {"on_each_member's_sign": {"agree": 2, "disagree": 0}, "on_each_pair's_order": {"agree": 1, "disagree": 0}, "mean_difference": -4.45, "mean_absolute_difference_as_percent_of_the_mean_size": 12.9, "mean_absolute_difference_in_changes_between_members_as_percent_of_their_mean_size": 43.8}}}, {"quantity": "the barrier to uniform reversal across the cation planes, in meV per formula unit", "methods_and_checks": ["DFT, from structures that the learned potential PET-MAD proposed. Each semilocal functional has its own relaxations, and any other method is a single point on those of r²SCAN+rVV10. A barrier is its top over the starting state, so it leaves out the larger climb from any lower structure on the way. Barriers have no measured values. The nearest checks against measurements follow, for r²SCAN+rVV10. The steepest slope of a uniform reversal's energy against its polarisation, on the route where it's least, against the coercive fields along c of (111) HfO2 films with Ce, Y or Zr: 7.7 times as large on 5 values (mark 50%). This missed our marks. Films switch by nuclei and moving walls."], "members": [{"member": "n = 0 (Zr32O64)", "r²SCAN+rVV10": 129.1, "r²SCAN": 142.4, "PBEsol": 134.8, "LDA": 130.7, "HSE06": 163.8, "RPA@r²SCAN": 144.0}, {"member": "n = 1 (Zr30LaGaO63)", "r²SCAN+rVV10": 120.0, "r²SCAN": 130.7, "PBEsol": 123.3, "LDA": 120.7, "HSE06": 148.5}, {"member": "n = 2 (Zr28La2Ga2O62)", "note": "No value, as the reversed state relaxed to a structure nearer to the tetragonal phase."}], "agreement": {"margin": 2.0, "all methods": {"on_each_member's_sign": {"agree": 2, "disagree": 0}, "on_each_pair's_order": {"agree": 1, "disagree": 0}}, "r²SCAN against r²SCAN+rVV10": {"on_each_member's_sign": {"agree": 2, "disagree": 0}, "on_each_pair's_order": {"agree": 1, "disagree": 0}, "mean_difference": 12.0, "mean_absolute_difference_as_percent_of_the_mean_size": 9.6, "mean_absolute_difference_in_changes_between_members_as_percent_of_their_mean_size": 28.6}, "PBEsol against r²SCAN+rVV10": {"on_each_member's_sign": {"agree": 2, "disagree": 0}, "on_each_pair's_order": {"agree": 1, "disagree": 0}, "mean_difference": 4.5, "mean_absolute_difference_as_percent_of_the_mean_size": 3.6, "mean_absolute_difference_in_changes_between_members_as_percent_of_their_mean_size": 26.4}, "LDA against r²SCAN+rVV10": {"on_each_member's_sign": {"agree": 2, "disagree": 0}, "on_each_pair's_order": {"agree": 1, "disagree": 0}, "mean_difference": 1.15, "mean_absolute_difference_as_percent_of_the_mean_size": 0.9, "mean_absolute_difference_in_changes_between_members_as_percent_of_their_mean_size": 9.9}, "HSE06 against r²SCAN+rVV10": {"on_each_member's_sign": {"agree": 2, "disagree": 0}, "on_each_pair's_order": {"agree": 1, "disagree": 0}, "mean_difference": 31.6, "mean_absolute_difference_as_percent_of_the_mean_size": 25.4, "mean_absolute_difference_in_changes_between_members_as_percent_of_their_mean_size": 68.1}}}, {"quantity": "the barrier on the lowest free path found, in meV per formula unit", "methods_and_checks": ["DFT, from structures that the learned potential PET-MAD proposed. Each semilocal functional has its own relaxations, and any other method is a single point on those of r²SCAN+rVV10. A barrier is its top over the starting state, so it leaves out the larger climb from any lower structure on the way. On a free path the rows of atoms needn't reverse in step, so its barrier depends on the cell's size. The main method is r²SCAN+rVV10. The other methods have only the saddle that is highest in the main one. Barriers have no measured values. The nearest checks against measurements follow, for r²SCAN+rVV10. The steepest slope of a uniform reversal's energy against its polarisation, on the route where it's least, against the coercive fields along c of (111) HfO2 films with Ce, Y or Zr: 7.7 times as large on 5 values (mark 50%). This missed our marks. Films switch by nuclei and moving walls."], "members": [{"member": "n = 0 (Zr32O64)", "note": "Its rows are in step at its top.", "r²SCAN+rVV10": 42.2, "r²SCAN": 40.8, "PBEsol": 41.6, "LDA": 38.3, "HSE06": 40.9}, {"member": "n = 1 (Zr30LaGaO63)", "note": "Its own record lists a doubt. On the free path HSE06 has only a point at the r²SCAN+rVV10 top, and is much lower there. Its own top may lie elsewhere on that path and be higher.", "r²SCAN+rVV10": 22.3, "r²SCAN": 18.3, "PBEsol": 20.4, "LDA": 22.7, "HSE06": 15.0}, {"member": "n = 2 (Zr28La2Ga2O62)", "note": "No value, for a reason that its own record gives."}], "agreement": {"margin": 2.0, "all methods": {"on_each_member's_sign": {"agree": 2, "disagree": 0}, "on_each_pair's_order": {"agree": 1, "disagree": 0}}, "r²SCAN against r²SCAN+rVV10": {"on_each_member's_sign": {"agree": 2, "disagree": 0}, "on_each_pair's_order": {"agree": 1, "disagree": 0}, "mean_difference": -2.7, "mean_absolute_difference_as_percent_of_the_mean_size": 8.4, "mean_absolute_difference_in_changes_between_members_as_percent_of_their_mean_size": 13.1}, "PBEsol against r²SCAN+rVV10": {"on_each_member's_sign": {"agree": 2, "disagree": 0}, "on_each_pair's_order": {"agree": 1, "disagree": 0}, "mean_difference": -1.25, "mean_absolute_difference_as_percent_of_the_mean_size": 3.9, "mean_absolute_difference_in_changes_between_members_as_percent_of_their_mean_size": 6.5}, "LDA against r²SCAN+rVV10": {"on_each_member's_sign": {"agree": 2, "disagree": 0}, "on_each_pair's_order": {"agree": 1, "disagree": 0}, "mean_difference": -1.75, "mean_absolute_difference_as_percent_of_the_mean_size": 6.7, "mean_absolute_difference_in_changes_between_members_as_percent_of_their_mean_size": 21.6}, "HSE06 against r²SCAN+rVV10": {"on_each_member's_sign": {"agree": 2, "disagree": 0}, "on_each_pair's_order": {"agree": 1, "disagree": 0}, "mean_difference": -4.3, "mean_absolute_difference_as_percent_of_the_mean_size": 13.3, "mean_absolute_difference_in_changes_between_members_as_percent_of_their_mean_size": 30.2}}}, {"quantity": "the polarisation that reverses by the tetragonal structure, in μC/cm²", "methods_and_checks": ["DFT, from structures that the learned potential PET-MAD proposed. Each semilocal functional has its own relaxations, and any other method is a single point on those of r²SCAN+rVV10. The nearest checks against measurements follow, for r²SCAN+rVV10. The polarisation by the tetragonal route, against spontaneous ones inferred from Y-doped HfO2 films: 12% off on 3 values (mark 20%). This met our marks. That polarisation, against √3 times the remanent one of (111) HfO2 films with Ce, Y or Zr: 2.1 times as large on 5 values (mark 20%); the changes are 46% off; 2 of 2 go the right way. This missed our marks. A remanent value counts only the part of a film that is polar and switches."], "members": [{"member": "n = 0 (Zr32O64)", "r²SCAN+rVV10": 53.7, "r²SCAN": 51.7, "PBEsol": 54.5, "LDA": 56.4}, {"member": "n = 1 (Zr30LaGaO63)", "r²SCAN+rVV10": 47.6, "r²SCAN": 45.3, "PBEsol": 48.0, "LDA": 50.0}, {"member": "n = 2 (Zr28La2Ga2O62)", "note": "No value, as the reversed state relaxed to a structure nearer to the tetragonal phase."}], "agreement": {"margin": 0.3, "all methods": {"on_each_member's_sign": {"agree": 2, "disagree": 0}, "on_each_pair's_order": {"agree": 1, "disagree": 0}}, "r²SCAN against r²SCAN+rVV10": {"on_each_member's_sign": {"agree": 2, "disagree": 0}, "on_each_pair's_order": {"agree": 1, "disagree": 0}, "mean_difference": -2.15, "mean_absolute_difference_as_percent_of_the_mean_size": 4.2, "mean_absolute_difference_in_changes_between_members_as_percent_of_their_mean_size": 4.9}, "PBEsol against r²SCAN+rVV10": {"on_each_member's_sign": {"agree": 2, "disagree": 0}, "on_each_pair's_order": {"agree": 1, "disagree": 0}, "mean_difference": 0.6, "mean_absolute_difference_as_percent_of_the_mean_size": 1.2, "mean_absolute_difference_in_changes_between_members_as_percent_of_their_mean_size": 6.6}, "LDA against r²SCAN+rVV10": {"on_each_member's_sign": {"agree": 2, "disagree": 0}, "on_each_pair's_order": {"agree": 1, "disagree": 0}, "mean_difference": 2.55, "mean_absolute_difference_as_percent_of_the_mean_size": 5.0, "mean_absolute_difference_in_changes_between_members_as_percent_of_their_mean_size": 4.9}}}, {"quantity": "the polarisation that reverses across the cation planes, in μC/cm²", "methods_and_checks": ["DFT, from structures that the learned potential PET-MAD proposed. Each semilocal functional has its own relaxations, and any other method is a single point on those of r²SCAN+rVV10. The nearest checks against measurements follow, for r²SCAN+rVV10. The polarisation by the tetragonal route, against spontaneous ones inferred from Y-doped HfO2 films: 12% off on 3 values (mark 20%). This met our marks. That polarisation, against √3 times the remanent one of (111) HfO2 films with Ce, Y or Zr: 2.1 times as large on 5 values (mark 20%); the changes are 46% off; 2 of 2 go the right way. This missed our marks. A remanent value counts only the part of a film that is polar and switches."], "members": [{"member": "n = 0 (Zr32O64)", "r²SCAN+rVV10": 66.5, "r²SCAN": 67.8, "PBEsol": 66.2, "LDA": 66.1}, {"member": "n = 1 (Zr30LaGaO63)", "r²SCAN+rVV10": 66.1, "r²SCAN": 67.8, "PBEsol": 66.4, "LDA": 66.2}, {"member": "n = 2 (Zr28La2Ga2O62)", "note": "No value, as the reversed state relaxed to a structure nearer to the tetragonal phase."}], "agreement": {"margin": 0.3, "all methods": {"on_each_member's_sign": {"agree": 2, "disagree": 0}, "on_each_pair's_order": {"agree": 0, "disagree": 0, "too_close_to_tell": 1}}, "r²SCAN against r²SCAN+rVV10": {"on_each_member's_sign": {"agree": 2, "disagree": 0}, "on_each_pair's_order": {"agree": 0, "disagree": 0, "too_close_to_tell": 1}, "mean_difference": 1.5, "mean_absolute_difference_as_percent_of_the_mean_size": 2.3, "mean_absolute_difference_in_changes_between_members_as_percent_of_their_mean_size": 100.0}, "PBEsol against r²SCAN+rVV10": {"on_each_member's_sign": {"agree": 2, "disagree": 0}, "on_each_pair's_order": {"agree": 0, "disagree": 0, "too_close_to_tell": 1}, "mean_difference": 0.0, "mean_absolute_difference_as_percent_of_the_mean_size": 0.5, "mean_absolute_difference_in_changes_between_members_as_percent_of_their_mean_size": 150.0}, "LDA against r²SCAN+rVV10": {"on_each_member's_sign": {"agree": 2, "disagree": 0}, "on_each_pair's_order": {"agree": 0, "disagree": 0, "too_close_to_tell": 1}, "mean_difference": -0.15, "mean_absolute_difference_as_percent_of_the_mean_size": 0.4, "mean_absolute_difference_in_changes_between_members_as_percent_of_their_mean_size": 125.0}}}]}